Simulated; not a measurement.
{"formula": "Rb3Li3As2", "space_group": "R-3m", "property": "spin–orbit splittings at the band edges", "method": {"name": "r²SCAN with spin–orbit coupling", "program": "dft", "known_error": "In our tests on 11 semiconductors with no atom heavier than tellurium, r²SCAN's split-off energies were typically 5% under the measured ones (in Carrier and Wei, arXiv:cond-mat/0403409), while its gaps are usually too narrow, and its spin splittings have had only one test against measurement (Sakano et al., arXiv:1205.3005)."}, "notes": ["The bands, and so the gap, were made self-consistent with spin–orbit coupling, with no atom moved.", "The crystal has an inversion, which with time reversal keeps every level twofold, so no band's spins are split.", "Coordinates of k are in the reciprocal axes of the conventional cell.", "The remaining notes are on the crystal's structure and ground state.", "The gap in r²SCAN+rVV10 is typically 20 to 30% too narrow, by our tests."], "structure": {"cell": {"a": 6.158, "c": 22.237}, "sites": [["Rb", "3a", 0, 0, 0], ["Rb", "6c", 0, 0, 0.3989], ["Li", "9d", 0.5, 0, 0.5], ["As", "6c", 0, 0, 0.2438]], "relaxed_in": "r²SCAN+rVV10", "starting_structure": "a calculated one, made by putting other elements into a structure from the Materials Project or the Crystallography Open Database and relaxing it with the learned potential PET-OMat"}, "values": {"r²SCAN_gap_without_the_coupling_eV": 1.35, "r²SCAN_gap_with_the_coupling_eV": 1.34, "valence_top_at": "near k = (0.1, 0.44, 1.02)", "conduction_bottom_at": "Γ", "valence_spin_splitting_meV": 0, "valence_spin_splitting_coefficient_α_eV_Å": 0, "conduction_spin_splitting_meV": 0, "conduction_spin_splitting_coefficient_α_eV_Å": 0}, "ground_state": {"method": "r²SCAN+rVV10", "program": "dft", "energy_above_hull_meV_per_atom": 30, "magnetic_order": "none"}, "notes_on_the_results": {"notes": ["Without the coupling, neither edge is a threefold level that lies clear of the other bands, so no split-off energy is given."]}, "run_times": {"this_property": ["r²SCAN single point, 2 runs (8 atoms): 5 s (49 k-points) and 8 s (196 k-points) on 4 vCPUs (Intel Xeon).", "r²SCAN single point with band energies, 2 runs (8 atoms, 49 k-points): 6 s (bands at 11 k-points) and 12 s (bands at 49 k-points) on 4 vCPUs (Intel Xeon).", "r²SCAN+SOC single point with band energies (8 atoms, 49 k-points, with a search for the band edges over many further k-points): 10 s on 16 vCPUs (Intel Xeon).", "Together these used 4.7 vCPU-minutes."]}}